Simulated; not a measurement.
{"formula": "TaSbO4", "space_group": "Pnna", "property": "quasiparticle band gap", "method": {"name": "G₀W₀ from r²SCAN, without phonons or spin–orbit coupling, but for the values that name the coupling", "program": "dft", "known_error": "In our tests on 47 oxides of early transition metals, G₀W₀ from r²SCAN was nearly always too wide: by 0.3 eV on average against ten band gaps, and by 1.2 against 37 edges of absorption. With Ti, V or Cr that is probably partly because our basis is incomplete."}, "notes": ["For the gap with spin–orbit coupling, each band edge is moved as the coupling moves it in r²SCAN.", "Excitons absorb light below this gap: by some tens of meV in a covalent semiconductor, by up to several tenths of an eV in an oxide, and by 1 to 4 eV where molecular ions or separate groups, such as NO₂⁻ or VO₄³⁻, hold them.", "The DFT code gives the quasiparticle levels, and our own scripts extrapolate them in plane waves and k-points and interpolate them onto a denser mesh of k-points.", "Coordinates of k are in the reciprocal axes of the conventional cell."], "structure": {"cell": {"a": 5.56, "b": 11.887, "c": 4.97}, "sites": [["Ta", "4d", 0.1236, 0.25, 0.25], ["Sb", "4c", 0.25, 0, 0.6958], ["O", "8e", 0.0808, 0.0948, 0.4165], ["O", "8e", 0.1513, 0.6991, 0.5075]], "relaxed_in": "r²SCAN", "starting_structure": "a calculated one from the Materials Project"}, "values": {"band_gap_eV": 4.66, "gap_type": "indirect, but nearly direct", "valence_top_at": "near k = (0, 0, 0.21)", "conduction_bottom_at": "Γ", "least_direct_gap_eV": 4.74, "least_direct_gap_at": "Γ", "numerical_error_eV": 0.08, "quasiparticle_weight_at_valence_top": 0.77, "quasiparticle_weight_at_conduction_bottom": 0.81, "gap_between_the_same_states_in_r²SCAN_eV": 3.43, "gap_between_the_same_states_with_bare_exchange_eV": 11.4, "band_gap_with_spin_orbit_eV": 4.59, "least_direct_gap_with_spin_orbit_eV": 4.67}, "measured": ["Measured on SbTaO4 (phase not stated): band gap 3.7 eV (powder).", "Measured on TaSbO4 (Pna21): band gap 3.7 eV (powder, diffuse reflectance)."], "ground_state": {"method": "r²SCAN", "program": "dft", "energy_above_hull_meV_per_atom": 0, "band_gap_eV": 3.43, "band_gap_with_spin_orbit_eV": 3.35, "magnetic_order": "none"}, "notes_on_the_results": {"notes": ["At their nearest, the two edges' k-points lie 0.26 Å⁻¹ apart.", "On 18 k-points, with the screening and the empty bands cut off at 100 eV, G₀W₀'s gap is an unconverged 4.34 eV. Extrapolating the mesh, from 8 and 18 points, changes that by 0.00 eV. Extrapolating the basis, by runs with harder PAW files and cutoffs of up to 260 eV on a coarser mesh, and by a remainder that is fitted to higher cutoffs in small cells, changes it by +0.32 eV. An edge lies between the mesh's points, where the correction is interpolated. The numerical error is about ±0.08 eV, mostly from the basis."]}, "run_times": {"this_property": ["G₀W₀@r²SCAN quasiparticle energies with their ground state, 3 runs (24 atoms): from 36 s (4 k-points, 850 bands, 100 eV screening cutoff) to 65 s (8 k-points, 850 bands, 100 eV screening cutoff) on 4 vCPUs, summing to 2.7 min.", "G₀W₀@r²SCAN quasiparticle energies with their ground state, 2 runs (24 atoms): 34 s (18 k-points, 850 bands, 100 eV screening cutoff) and 58 s (4 k-points, 1,725 bands, 165 eV screening cutoff) on 16 vCPUs (AMD EPYC).", "G₀W₀@r²SCAN quasiparticle energies with their ground state (24 atoms, 4 k-points, 3,271 bands, 260 eV screening cutoff): 1.7 min on 60 vCPUs (Intel Xeon).", "r²SCAN single point with band energies, 2 runs (24 atoms, 24 k-points): 15 s (bands at 7 k-points) and 15 s (bands at 2 k-points) on 4 vCPUs (AMD EPYC).", "r²SCAN+SOC single point with band energies (24 atoms, 24 k-points, with a search for the band edges over many further k-points): 21 s on 16 vCPUs (AMD EPYC).", "Together these used 2.5 vCPU-hours."]}}